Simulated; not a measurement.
{"formula": "LaYAu2Ga2", "space_group": "P-3m1", "property": "electric field gradients and quadrupole couplings", "method": {"name": "r²SCAN", "program": "dft", "known_error": "These runs use's own PAW data, which differ from the ground state's."}, "notes": ["The gradients are for atoms at rest. Vzz is the tensor's principal value of largest size. A coupling is the size of eQVzz/h, for the isotope's tabulated quadrupole moment Q (Stone, IAEA, INDC(NDS)-0833, 2021).", "Spin–orbit coupling is left out, which can move the gradients at and beside Au. In our tests it moved some heavy elements' by next to nothing, and Bi's in Bi₂Se₃ by over half."], "caution": "Some of these results are doubtful; see the notes after them.", "values": {"sites": {"La": {"Vzz_1e21_V_per_m2": -3.94, "asymmetry": 0.0, "isotope": "139La", "quadrupole_coupling_size_MHz": 19.6, "highest_NQR_line_MHz": 4.21}, "Y": {"Vzz_1e21_V_per_m2": 3.16, "asymmetry": 0.0}, "Au": {"Vzz_1e21_V_per_m2": 29.6, "asymmetry": 0.0, "Vzz_axis": "along c", "isotope": "197Au", "quadrupole_coupling_size_MHz": 391, "highest_NQR_line_MHz": 196}, "Ga": {"Vzz_1e21_V_per_m2": 10.2, "asymmetry": 0.0, "isotope": "69Ga", "quadrupole_coupling_size_MHz": 42.1, "highest_NQR_line_MHz": 21.0}}}, "structure": {"cell": {"a": 4.54, "c": 7.491}, "sites": [["La", "1a", 0, 0, 0], ["Y", "1b", 0, 0, 0.5], ["Au", "2d", "1/3", "2/3", 0.2827], ["Ga", "2d", "1/3", "2/3", 0.7175]], "relaxed_in": "r²SCAN", "starting_structure": "a calculated one from the Alexandria database"}, "ground_state": {"method": "r²SCAN", "program": "dft", "energy_above_hull_meV_per_atom": 26, "magnetic_order": "none"}, "notes_on_the_results": {"notes": ["By Löwdin's projections in the DFT code, Au's d orbitals hold 9.52 electrons, and dxy + dx²−y² − (dxz + dyz)/2 − dz² is −0.05, with z along the axis of Vzz. These counts move charge from anions to cations, so they compare only between sites with like neighbours, and to about 0.03 electron. A positive imbalance makes Vzz more positive, but uneven p orbitals, which aren't counted, often outweigh it.", "The gradient at Au is less sure than the known error says. Those of linear gold(I) were 11 to 38% too small, and those of square-planar gold(III) up to 1.9 mm/s off, most of all where the measured one is near zero.", "At La, Y and Ga, a coarser mesh of k-points may change the gradient by up to a quarter, or by 0.04 × 10²¹ V/m² where it is small."]}, "run_times": {"this_property": ["r²SCAN single point with electric field gradients (6 atoms, 3,564 k-points): 1.8 min on 4 vCPUs (Intel Xeon).", "r²SCAN single point with electric field gradients on a coarser k-mesh as a check (6 atoms, 1,728 k-points): 74 s on 4 vCPUs (Intel Xeon).", "r²SCAN single point (6 atoms, 847 k-points): 16 s on 4 vCPUs (AMD EPYC).", "Together these used 13 vCPU-minutes."]}}